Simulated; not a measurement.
{"formula": "Ba2Ni2Sn2N", "space_group": "C2/m", "property": "Mössbauer parameters", "of": {"nucleus": "119Sn"}, "method": {"name": "r²SCAN", "program": "dft", "known_error": "In our tests its isomer shifts missed 27 measured ones by 0.12 mm/s on average, and its splittings were typically a quarter off, and too large for tin(II)."}, "notes": ["The parameters are for atoms at rest. Velocities are for the γ ray of 23.87 keV. The splitting has the sign of eQVzz, for the excited level's tabulated quadrupole moment Q of −132 mb (Stone, IAEA, INDC(NDS)-0833, 2021).", "The isomer shift is against CaSnO₃ or SnO₂, from the density at the nucleus by a straight line that is fitted to the measured shifts of 27 sites. How well it ranks similar crystals hasn't been tested.", "Spin–orbit coupling is left out, which can move the gradients at and beside Sn. In our tests it moved some heavy elements' by next to nothing, and Bi's in Bi₂Se₃ by over half."], "structure": {"cell": {"a": 12.719, "b": 4.253, "c": 7.756, "beta": 125.27}, "sites": [["Ba", "4i", 0.4427, 0, 0.189], ["Ni", "4i", 0.1556, 0, 0.2275], ["Sn", "4i", 0.207, 0, 0.6044], ["N", "2a", 0, 0, 0]], "relaxed_in": "r²SCAN", "starting_structure": "a calculated one from the Alexandria database"}, "values": {"sites": {"Sn": {"isomer_shift_mm_per_s": 1.98, "quadrupole_splitting_mm_per_s": -0.64, "Vzz_1e21_V_per_m2": 7.5, "asymmetry": 0.36, "Vzz_axis": "at 71° to its shortest bond (to Ni)"}}}, "ground_state": {"method": "r²SCAN", "program": "dft", "energy_above_hull_meV_per_atom": 0, "magnetic_order": "none"}, "notes_on_the_results": {"notes": ["By Löwdin's projections, Sn's valence shell holds 1.46 s and 2.88 p electrons, of which the p orbital along the axis of Vzz holds 0.92 electrons, and the two across it 0.98 each on average. These counts move charge from anions to cations, so they compare only between sites with like neighbours, and to about 0.03 electron. In our tests an imbalance of under 0.2 electron followed the gradient poorly. In a few test crystals an s electron was worth about +3.6 mm/s of shift, and a p electron −0.4."]}, "run_times": {"this_property": ["r²SCAN single point with electric field gradients, 2 runs (7 atoms): 21 s (1,080 k-points) and 35 s (2,400 k-points) on 16 vCPUs (AMD EPYC).", "r²SCAN single point (7 atoms, 540 k-points): 12 s on 16 vCPUs (AMD EPYC).", "Together these used 18 vCPU-minutes."]}}